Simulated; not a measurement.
{"formula": "NiNpSn2O8", "space_group": "Cmmm", "property": "band gap", "method": {"name": "HSE06, without phonons or spin–orbit coupling", "program": "dft", "known_error": "We have no test on such magnets, and in our tests on four magnetic dioxides of actinides HSE06 missed the measured gap by 0.3 eV on average."}, "notes": ["Whether the gap is direct is judged in the zone of the magnetic cell, which is twice as large as the crystal's primitive cell and folds its bands.", "Excitations within a partly filled d shell can absorb light far below this gap.", "Spin–orbit coupling, which is left out, splits a partly filled f shell, and may change this gap markedly.", "The remaining notes are on the crystal's structure and ground state.", "A partly filled 5f shell has several states in r²SCAN, and a calculation can end in one that is up to 0.1 eV per atom above the lowest, with another gap and another ranking of the magnetic orders.", "The ground state's moments on neptunium are the spins alone, without the orbital moments that spin–orbit coupling brings. The real moments on neptunium, and their order, may be quite different, or they may vanish.", "r²SCAN puts the filled 5f levels of neptunium too high and the empty ones too low, so the real gap may be much wider than r²SCAN's, as it was by 1.5 to 2 eV in our tests of three dioxides.", "r²SCAN+U can choose the wrong magnetic order, or give one to a crystal that really has none."], "values": {"band_gap_eV": 3.15, "gap_type": "direct", "least_direct_gap_eV": 3.15, "band_gap_with_spin_orbit_eV": null, "sizes_of_the_largest_moments_within_atomic_spheres_μB": {"Ni": 1.73, "Np": 1.02}}, "structure": {"cell": {"a": 6.885, "b": 6.899, "c": 6.265}, "sites": [["Ni", "2a", 0, 0, 0], ["Np", "2d", 0, 0, 0.5], ["Sn", "4l", 0, 0.5, 0.2402], ["O", "4i", 0, 0.303, 0], ["O", "4j", 0, 0.313, 0.5], ["O", "8o", 0.1942, 0, 0.2586]], "relaxed_in": "r²SCAN+U (U = 2.4 eV on Ni)", "starting_structure": "a calculated one from the Alexandria database"}, "ground_state": {"method": "r²SCAN+U", "program": "dft", "energy_above_hull_meV_per_atom": 47, "band_gap_eV": 1.84, "band_gap_with_spin_orbit_eV": 1.7, "magnetic_order": "antiferromagnetic"}, "notes_on_the_results": {"notes": ["HSE06 with spin–orbit coupling isn't set up here for magnets. The change that the coupling makes in r²SCAN+U would leave a gap of 3.01 eV, but what it does to this partly filled shell there needn't hold in HSE06."]}, "run_times": {"this_property": ["HSE06 single point with band energies, 2 runs (24 atoms, 30 k-points, bands at 8 k-points, spin-polarised): 7.9 to 8.3 min each on 16 vCPUs (Intel Xeon).", "PBEsol+U single point, 2 runs (24 atoms, 12 k-points, spin-polarised): 8 s each on 4 vCPUs (AMD EPYC).", "PBEsol+U search for the lowest filling of the orbitals (24 atoms, 12 k-points, spin-polarised, light settings): 24 s on 4 vCPUs (AMD EPYC).", "Together these used 4.4 vCPU-hours."]}}